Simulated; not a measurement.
{"formula": "C15H19IN2O2S", "space_group": "P-1", "property": "orbital make-up of the electronic states", "method": {"name": "r²SCAN+rVV10, with Löwdin's projections of the states", "program": "our DFT code", "known_error": "In our tests on 61 crystals, our DFT code and VASP agreed within 0.05 eV on a centre and 1 point on a share nine times in ten, but another choice of orbitals often changes a share by 10 to 60% of itself, and typically moves a centre by 0.1 eV, or by 0.3 for an early metal's d and 0.7 for a metal's p."}, "notes": ["Our DFT code projects the states on free atoms' orbitals, made orthogonal by Löwdin's method, and our own script averages over energy, so counts and shares are approximate.", "A shell's centre is the mean energy of the middle 80% of its filled states, over all its element's atoms, and its marks are the means around their 10% and 90% points. Its count includes its share of the bonds, so a formally empty shell has one too.", "Energies are from the valence-band top, and states are counted down to −12 eV. A shell may have gaps between its marks, so its centre is a mean and needn't be a level. Weight in a distant band can pull a mark far out, and the centre too.", "The shares of the highest filled and the lowest empty state are means over any states that are degenerate with them. Those within 0.3 eV can differ, since a flatter band nearby can outweigh that state.", "The rest of the states lies in shells that aren't named, such as most elements' outer s, or in no orbital, as between the atoms.", "These states are calculated without spin–orbit coupling, which would split I 5p.", "The remaining notes are on the crystal's structure and ground state.", "In a crystal of molecules, the gap in r²SCAN+rVV10 was typically 35 to 45% narrower than by G₀W₀ in our tests.", "With spin–orbit coupling a gap in r²SCAN+rVV10 is usually too narrow, so it needn't be nearer the real one than the gap without."], "caution": "Some of these results are doubtful; see the notes after them.", "structure": {"cell": {"a": 8.683, "b": 8.993, "c": 11.244, "alpha": 93.91, "beta": 107.99, "gamma": 102.52}, "sites": [["C", "2i", 0.0294, 0.4208, 0.3374], ["C", "2i", 0.0832, 0.8179, 0.9617], ["C", "2i", 0.1124, 0.9111, 0.8732], ["C", "2i", 0.1611, 0.542, 0.4357], ["C", "2i", 0.1625, 0.6971, 0.436], ["C", "2i", 0.1834, 0.6364, 0.1134], ["C", "2i", 0.1995, 0.7388, 0.018], ["C", "2i", 0.2549, 0.9246, 0.8402], ["C", "2i", 0.2704, 0.9758, 0.5125], ["C", "2i", 0.2887, 0.5023, 0.5273], ["C", "2i", 0.2834, 0.8132, 0.5265], ["C", "2i", 0.3699, 0.8434, 0.8975], ["C", "2i", 0.4083, 0.7674, 0.6204], ["C", "2i", 0.4144, 0.6113, 0.6199], ["C", "2i", 0.4523, 0.4451, 0.2888], ["H", "2i", 0.0287, 0.1947, 0.0124], ["H", "2i", -0.0184, 0.6915, 0.6305], ["H", "2i", 0.0228, 0.9751, 0.8299], ["H", "2i", 0.0921, 0.5518, 0.6879], ["H", "2i", 0.0611, 0.4113, 0.2507], ["H", "2i", 0.065, 0.7294, 0.3634], ["H", "2i", 0.0606, 0.6227, 0.1238], ["H", "2i", 0.1746, 0.9749, 0.4228], ["H", "2i", 0.2009, 0.5241, 0.0848], ["H", "2i", 0.2371, 0.0291, 0.5882], ["H", "2i", 0.2821, 1.0023, 0.7763], ["H", "2i", 0.2912, 0.3821, 0.5276], ["H", "2i", 0.2791, 0.6866, 0.2046], ["H", "2i", 0.3285, 0.3892, 0.29], ["H", "2i", 0.3878, 0.0512, 0.5138], ["H", "2i", 0.4014, 0.2078, 0.0685], ["H", "2i", 0.4259, 0.6959, 0.0259], ["H", "2i", 0.4757, 0.5689, 0.314], ["H", "2i", 0.4515, 0.4254, 0.1916], ["O", "2i", 0.2758, 0.1208, 0.2319], ["O", "2i", 0.466, 0.9472, 0.2649], ["N", "2i", 0.3377, 0.7537, 0.9832], ["N", "2i", 0.4821, 0.1514, 0.1239], ["S", "2i", 0.4405, 0.0986, 0.2535], ["I", "2i", 0.2719, 0.3358, 0.8779]], "relaxed_in": "r²SCAN+rVV10", "starting_structure": "a measured one from the Crystallography Open Database"}, "values": {"filled_shells": {"C 2p": {"electrons_per_atom": 2.8, "centre_eV": -5.06, "lower_mark_eV": -8.6, "upper_mark_eV": -1.8}, "H 1s": {"electrons_per_atom": 0.6, "centre_eV": -5.49, "lower_mark_eV": -9.3, "upper_mark_eV": -3.3}, "O 2p": {"electrons_per_atom": 4.8, "centre_eV": -4.27, "lower_mark_eV": -7.7, "upper_mark_eV": -2.7}, "N 2p": {"electrons_per_atom": 3.3, "centre_eV": -6.43, "lower_mark_eV": -10.2, "upper_mark_eV": -2.1}, "S 3p": {"electrons_per_atom": 1.4, "centre_eV": -7.88, "lower_mark_eV": -10.1, "upper_mark_eV": -4.8}, "I 5p": {"electrons_per_atom": 5.7, "centre_eV": -0.4, "lower_mark_eV": -0.8, "upper_mark_eV": 0.0}}, "shares_within_0.3_eV_of_the_valence_band_top_percent": {"I 5p": 94, "C 2p": 3, "N 2p": 1, "H 1s": 1, "the rest": 1}, "shares_within_0.3_eV_of_the_conduction_band_bottom_percent": {"C 2p": 70, "N 2p": 20, "H 1s": 3, "I 5p": 1, "S 3p": 1, "the rest": 5}, "shares_of_the_highest_filled_state_percent": {"I 5p": 96, "C 2p": 2, "the rest": 1}, "shares_of_the_lowest_empty_state_percent": {"C 2p": 72, "N 2p": 18, "H 1s": 3, "I 5p": 1, "the rest": 5}}, "ground_state": {"method": "r²SCAN+rVV10", "program": "our DFT code", "energy_above_hull_meV_per_atom": 172, "magnetic_order": "none"}, "notes_on_the_results": {"notes": ["What a shell has below the lowest energy that is counted, as in the 2s bands of N, O and F, is left out, so its count can be short. That limit may run through a band here, so the marks and centres of N 2p and S 3p may depend on it."]}, "run_times": {"this_property": ["Our DFT code, r²SCAN+rVV10 single point with density of states (80 atoms, 36 k-points, 294-point k-mesh for the density of states): 3.9 min on 16 vCPUs (AMD EPYC)."]}}